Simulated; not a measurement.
{"formula": "Ru5GaAl4", "space_group": "P4/mmm", "property": "plasma frequency and Fermi velocity", "method": {"name": "r²SCAN", "program": "The DFT code and BoltzTraP2 26.3.1", "known_error": "In our tests on 28 metals, its plasma frequencies missed the measured ones by 13% in the median and were mostly too high, most of all in the magnets Fe and FeSn, at 1.7 and 2.6 times the measured."}, "notes": ["BoltzTraP2 interpolated the bands from 2530 irreducible k-points. The sums over the Fermi surface are at 300 K, without spin–orbit coupling. The plasma frequency is Drude's, unscreened. All electrons are taken to have one mean free path λ, which isn't calculated. Correlations that make electrons heavier are left out."], "structure": {"cell": {"a": 2.986, "c": 14.923}, "sites": [["Ru", "1a", 0, 0, 0], ["Ru", "2g", 0, 0, 0.1995], ["Ru", "2g", 0, 0, 0.3998], ["Ga", "1d", 0.5, 0.5, 0.5], ["Al", "2h", 0.5, 0.5, 0.0997], ["Al", "2h", 0.5, 0.5, 0.2989]], "relaxed_in": "r²SCAN", "starting_structure": "a calculated one from the Open Quantum Materials Database"}, "values": {"plasma_frequency_eV": 7.27, "rms_fermi_velocity_1e5_m_per_s": 5.83, "resistivity_times_mean_free_path_1e-16_ohm_m2": 6.2, "lowest_plasma_frequency_eV": 6.89, "highest_plasma_frequency_eV": 7.45, "resistivity_times_mean_free_path_along_best_axis_1e-16_ohm_m2": 5.86, "resistivity_times_mean_free_path_along_worst_axis_1e-16_ohm_m2": 6.99}, "ground_state": {"method": "r²SCAN", "program": "dft", "energy_above_hull_meV_per_atom": 2, "magnetic_order": "none"}, "notes_on_the_results": {"notes": ["The plasma frequency is 7.45 eV in the ab plane and 6.89 along c, with a root mean square of 7.27. On their own k-mesh, these sums have 0.79 states per eV and atom at the Fermi level.", "The resistivity times λ is 5.86 × 10⁻¹⁶ Ω m² in the ab plane and 6.99 along c, with a harmonic mean of 6.20."]}, "run_times": {"this_property": ["r²SCAN single point with band energies (10 atoms, 324 k-points, bands at 70 k-points): 10 s on 4 vCPUs (AMD EPYC).", "r²SCAN single point with band energies, 9 runs (10 atoms, 324 k-points): from 8 s (bands at 156 k-points) to 26 s (bands at 1,265 k-points) on 16 vCPUs (AMD EPYC), summing to 2.1 min.", "BoltzTraP2, band interpolation and Boltzmann transport, 5 runs (10 atoms, 11 bands): from 15 s (70 irreducible k-points) to 56 s (2,530 irreducible k-points) on 4 vCPUs (Intel Xeon), summing to 2.1 min.", "Together these used 44 vCPU-minutes."]}}